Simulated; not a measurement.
{"formula": "K2WOCl5", "space_group": "I4mm", "property": "Bader charges", "method": {"name": "r²SCAN+U+rVV10 (U = 3 eV on W), with Bader's analysis of the density", "program": "our DFT code", "known_error": "In our tests on over 100 crystals, our DFT code's and VASP's mean charges of an element differed by 0.01 e in the median, and by about 0.3 e at most, in perchlorates, where our DFT code's match a calculation with all the electrons."}, "notes": ["Sites are numbered by element in the order of the structure's list, and are given only where an element's atoms differ by 0.05 e or more.", "A Bader charge is not an oxidation state: in a salt it's usually smaller, and in an alloy it also counts how the atoms share the space.", "Our own script averages the atoms' charges, and gives any maximum of the density on a bond between two like atoms of a non-metal or metalloid to those atoms.", "The values leave out spin–orbit coupling.", "The remaining notes are on the crystal's structure and ground state.", "The magnetic orders were compared without spin–orbit coupling, which is strong on W, and can change which is lowest.", "r²SCAN+U+rVV10 can choose the wrong magnetic order, or give one to a crystal that really has none.", "A U can give moments to a compound with one d electron that really has none, as it does the metal SrVO₃, and VO₂, whose ions really pair."], "caution": "The crystal's structure or ground state is in some doubt; see the notes after the results.", "values": {"mean_charges_e": {"K": 0.89, "W": 2.46, "O": -0.92, "Cl": -0.66}, "charges_of_unlike_sites_e": {"Cl1": -0.72, "Cl2": -0.65}, "mean_basin_volumes_Å3": {"K": 21.5, "W": 11.5, "O": 19.8, "Cl": 29.6}}, "structure": {"cell": {"a": 6.925, "c": 9.291}, "sites": [["K", "4b", 0, 0.5, 0], ["W", "2a", 0, 0, 0.2273], ["O", "2a", 0, 0, 0.0436], ["Cl", "2a", 0, 0, 0.4976], ["Cl", "8c", 0.2442, 0.2442, 0.2522]], "relaxed_in": "r²SCAN+U+rVV10 (U = 3 eV on W)", "starting_structure": "a calculated one from the Alexandria database"}, "ground_state": {"method": "r²SCAN+U+rVV10", "program": "our DFT code", "energy_above_hull_meV_per_atom": 0, "magnetic_order": "antiferromagnetic"}, "notes_on_the_results": {"notes": ["The remaining notes are on the crystal's structure and ground state.", "The gap in r²SCAN+U+rVV10 may be too narrow, but a U on Mo or W can also open a gap in a crystal that is really a metal."]}, "run_times": {"this_property": ["Our DFT code, r²SCAN+U+rVV10 single point with Bader charges (18 atoms, 96 k-points, spin-polarised): 2.2 min on 16 vCPUs (Intel Xeon)."]}}